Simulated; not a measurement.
{"formula": "Na2MgB4N4H20", "space_group": "I4_1/a", "property": "spin–orbit splittings at the band edges", "method": {"name": "r²SCAN with spin–orbit coupling", "program": "dft", "known_error": "In our tests on 11 semiconductors with no atom heavier than tellurium, r²SCAN's split-off energies were typically 5% under the measured ones (in Carrier and Wei, arXiv:cond-mat/0403409), while its gaps are usually too narrow, and its spin splittings have had only one test against measurement (Sakano et al., arXiv:1205.3005)."}, "notes": ["The bands, and so the gap, were made self-consistent with spin–orbit coupling, with no atom moved.", "The crystal has an inversion, which with time reversal keeps every level twofold, so no band's spins are split.", "Coordinates of k are in the reciprocal axes of the conventional cell.", "The remaining notes are on the crystal's structure and ground state.", "The gap in r²SCAN is typically 20 to 30% too narrow, by our tests."], "values": {"r²SCAN_gap_without_the_coupling_eV": 5.6, "r²SCAN_gap_with_the_coupling_eV": 5.6, "valence_top_at": "near k = (0.04, 0.5, 0.04)", "conduction_bottom_at": "Γ", "valence_spin_splitting_meV": 0, "valence_spin_splitting_coefficient_α_eV_Å": 0, "conduction_spin_splitting_meV": 0, "conduction_spin_splitting_coefficient_α_eV_Å": 0}, "structure": {"origin_choice": 2, "cell": {"a": 9.368, "c": 12.299}, "sites": [["Na", "8c", 0, 0, 0], ["Mg", "4b", 0, 0.25, 0.625], ["B", "16f", 0.0444, 0.0049, 0.2288], ["N", "16f", 0.1302, 0.3769, 0.7221], ["H", "16f", -0.0115, 0.4081, 0.2992], ["H", "16f", 0.0675, 0.0831, 0.4646], ["H", "16f", 0.0653, 0.0417, 0.8122], ["H", "16f", 0.1126, 0.0684, 0.158], ["H", "16f", 0.1612, 0.0302, 0.5667]], "relaxed_in": "r²SCAN", "starting_structure": "a measured one from the Crystallography Open Database"}, "ground_state": {"method": "r²SCAN", "program": "dft", "energy_above_hull_meV_per_atom": 37, "magnetic_order": "none"}, "notes_on_the_results": {"notes": ["Without the coupling, neither edge is a threefold level that lies clear of the other bands, so no split-off energy is given."]}, "run_times": {"this_property": ["r²SCAN+SOC single point with band energies (62 atoms, 16 k-points, with a search for the band edges over many further k-points): 16 s on 16 vCPUs (AMD EPYC)."]}}